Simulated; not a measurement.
{"material": "Ni₃Sb on ZnO(0001)", "family": "contacts to zinc oxide and gallium oxide", "design": {"semiconductor": "ZnO", "face": "(0001)", "contact": "Ni3Sb"}, "name": "Ni₃Sb on ZnO(0001)", "semiconductor": "ZnO", "semiconductor_face": "(0001)", "contact": "Ni3Sb", "contact_structure": "relaxed from COD 1537947", "contact_space_group": "Pmmn", "spin": "none, so any magnetic order is left out", "terminating_element": null, "segregated_element": null, "method": "Periodic cells of alternating semiconductor and contact, each with two interfaces and its own orientation of the contact, which takes the strain. The learned potential PET-MAD chose each cell's endings and arrangement. Our DFT code then relaxed all but the semiconductor's middle in r²SCAN (PAW, 480 eV). A barrier joins r²SCAN's Fermi level to the bulk's HSE06 band edges through the electrostatic potential in that middle, with spin–orbit coupling in the valence edge. It is the named face's, and the interface energy is the mean of that face's and the opposite one's. The interface energy is against the bulk semiconductor and the strained contact, whose strain energy is the learned potential's, at the chemical potentials given, which are in the middle of any range that is left free, and against the pure element for any added atoms. That with no reservoir has each cell at the potentials that favour it least, of those that the two crystals allow. A relaxation has settled once its forces are under 0.12 eV/Å and the next step promises under 0.03 eV, or once they are under 0.35 eV/Å and two steps have gained under 0.03 eV.", "check_against_measurements": {"summary": "This method failed its comparison with measurements on such contacts. Against published electron barriers of 28 contacts on ZnO and β-Ga₂O₃, it was 0.57 eV off (root mean square), and 0.28 eV too low on average. The difference between two contacts was 0.75 eV off, which is worse than the 0.25 eV of predicting none, as it makes barriers vary with the metal far more than measured ones do. Compounds and interface energies are unchecked. That comparison came before the search was made to favour stoichiometric faces, and a rerun of most of its cases was still worse than predicting none. The calculated gaps of ZnO and β-Ga₂O₃ are only 2.50 and 4.19 eV, against a measured 3.35 (as quoted in Allen's thesis, University of Canterbury, 2008) and 4.88 (as quoted by Mock et al., Physical Review B 96, 245205, 2017), so hole barriers are probably too low. So these values are this method's, and aren't known to be a real contact's.", "properties": {}}, "notes": ["on this polar face the barrier is rough, as the potential's slope in the semiconductor's middle is followed in a straight line to the face", "every interface is clean and at 0 K; the search lets the outer 3 to 4 Å of each crystal mix, which for a reactive metal can take up most or all of the contact, as that may be only 11 Å thick", "the search is short and can miss the lowest arrangement, and the barriers have no image lowering or band bending", "the k-mesh is shifted to leave out the zone's centre, so states at a band's very edge aren't sampled; a negative barrier means that the Fermi level lies in the band, and its size is rough", "VASP supplied the band edges' small steps from the k-mesh to the true extrema, and the spin–orbit shift", "in choosing the cells, any more or less O than a stoichiometric face has was priced at whichever end of the semiconductor's range of chemical potentials favours it least", "the search could add or remove outer atoms, so the element that meets the contact needn't be the one that usually ends this face"], "caution": "Some of these results are doubtful; see the notes after them.", "electron_barrier_eV": -0.33, "hole_barrier_eV": 2.83, "hse06_band_gap_eV": 2.5, "interface_energy_J_per_m2": 1.19, "interface_energy_with_no_reservoir_J_per_m2": 1.28, "values_are": "means over the cells", "cells_without_a_result": 0, "barrier_standard_error_eV": 0.16, "barrier_standard_error_is": "from the 0.27 eV by which such a contact's cells usually scatter", "chemical_potentials_against_the_elements_eV": {"Zn": -1.64, "O": -1.64, "Ni": -0.07, "Sb": -0.2}, "cells": [{"contact_face": "(100)", "contact_strains_percent": [6.4, -3.6], "area_angstrom2": 72.7, "formula": "Ni53O72Sb21Zn72", "electron_barrier_eV": -0.17, "hole_barrier_eV": 2.67, "interface_energy_J_per_m2": 1.3, "rough_electron_barrier_at_the_opposite_face_eV": 0.05, "k_mesh": [6, 2, 1], "largest_force_eV_per_angstrom": 0.106, "relaxation_settled": true, "thickest_mixed_layer_angstrom": 0.0, "contact_atoms": 74, "contact_atoms_over_3.6_angstrom_from_the_semiconductors": 60, "structure_from_the_learned_potential": {"lattice_angstrom": [[0.0, 5.61, 0.0], [-12.955, 0.0, 0.0], [0.031, -1.342, 38.256]], "species": ["Ni", "Ni", "Ni", "Ni", "Ni", "Ni", "Ni", "Sb", "Sb", "Ni", "Ni", "Sb", "Sb", "Sb", "Sb", "Ni", "Ni", "Ni", "Ni", "Ni", "O", "O", "O", "O", "O", "O", "O", "O", "Zn", "Zn", "Zn", "Zn", "Zn", "Zn", "Zn", "Zn", "O", "O", "O", "O", "O", "O", "O", "O", "Zn", "Zn", "Zn", "Zn", "Zn", "Zn", "Zn", "Zn", "O", "O", "O", "O", "O", "O", "O", "O", "Zn", "Zn", "Zn", "Zn", "Zn", "Zn", "Zn", "Zn", "O", "O", "O", "O", "O", "O", "O", "O", "Zn", "Zn", "Zn", "Zn", "Zn", "Zn", "Zn", "Zn", "O", "O", "O", "O", "O", "O", "O", "O", "Zn", "Zn", "Zn", "Zn", "Zn", "Zn", "Zn", "Zn", "O", "O", "O", "O", "O", "O", "O", "O", "Zn", "Zn", "Zn", "Zn", "Zn", "Zn", "Zn", "Zn", "O", "O", "O", "O", "O", "O", "O", "O", "Zn", "Zn", "Zn", "Zn", "Zn", "Zn", "Zn", "Zn", "O", "O", "O", "O", "O", "O", "O", "O", "Zn", "Zn", "Zn", "Zn", "Zn", "Zn", "Zn", "Zn", "O", "O", "Zn", "O", "O", "O", "O", "O", "O", "Zn", "Zn", "Zn", "Zn", "Zn", "Zn", "Zn", "Sb", "Ni", "Sb", "Ni", "Sb", "Ni", "Ni", "Sb", "Sb", "Ni", "Ni", "Sb", "Ni", "Ni", "Ni", "Ni", "Ni", "Ni", "Sb", "Sb", "Sb", "Ni", "Ni", "Ni", "Ni", "Ni", "Ni", "Ni", "Ni", "Ni", "Ni", "Ni", "Ni", "Ni", "Ni", "Ni", "Ni", "Ni", "Ni", "Sb", "Sb", "Sb", "Sb", "Sb", "Sb", "Ni", "Ni", "Ni", "Ni", "Ni", "Ni", "Ni", "Ni", "Ni"], "cartesian_positions_angstrom": [[-7.614, 2.029, -14.91], [-12.058, 2.073, -14.878], [-3.349, 4.748, -14.854], [-3.404, 2.143, -14.842], [-7.799, 4.741, -14.7], [-11.875, 4.671, -14.819], [-9.834, 0.674, -14.777], [-1.18, 3.473, -14.682], [-5.557, 3.516, -14.632], [-5.446, 0.549, -14.553], [-1.139, 0.522, -14.559], [-9.793, 3.258, -14.439], [-3.229, 0.58, -12.888], [-7.301, 0.588, -12.782], [-12.115, 0.518, -12.836], [-1.236, 2.086, -12.622], [-5.198, 2.106, -12.619], [-9.678, 5.145, -12.622], [-7.895, 3.022, -12.619], [-11.552, 2.97, -12.609], [-4.876, 2.778, -10.818], [-1.589, 2.769, -10.829], [-3.235, 5.588, -10.786], [-8.077, 2.856, -10.71], [-11.348, 2.847, -10.71], [-9.718, 5.581, -10.704], [-12.898, 0.019, -10.752], [-6.538, 0.033, -10.736], [-9.712, 1.876, -10.196], [-1.571, 4.64, -10.225], [-4.904, 4.65, -10.222], [-3.232, 1.928, -10.129], [-6.474, 1.911, -10.046], [0.007, 1.89, -10.061], [-8.121, 4.678, -10.025], [-11.317, 4.675, -10.034], [-9.714, 1.873, -8.192], [-1.618, 4.667, -8.236], [-4.857, 4.67, -8.234], [-3.237, 1.878, -8.179], [-0.004, 1.87, -8.116], [-6.47, 1.875, -8.107], [-11.339, 4.677, -8.087], [-8.091, 4.678, -8.081], [-3.237, 5.6, -7.565], [-6.447, 5.6, -7.497], [-0.03, 5.598, -7.5], [-11.319, 2.791, -7.494], [-8.115, 2.793, -7.487], [-9.718, 0.026, -7.485], [-1.626, 2.822, -7.508], [-4.845, 2.825, -7.505], [-9.717, 0.006, -5.524], [-11.337, 2.803, -5.531], [-6.464, 0.001, -5.535], [-8.097, 2.804, -5.526], [-3.238, -0.0, -5.589], [-4.85, 2.811, -5.546], [-0.013, -0.0, -5.538], [-1.626, 2.81, -5.548], [-11.342, 4.677, -4.9], [-0.006, 1.871, -4.9], [-8.092, 4.679, -4.9], [-9.718, 1.873, -4.888], [-4.846, 4.678, -4.897], [-6.472, 1.873, -4.9], [-1.632, 4.676, -4.898], [-3.238, 1.859, -4.904], [-11.336, 4.675, -2.929], [0.0, 1.87, -2.929], [-8.097, 4.675, -2.929], [-9.716, 1.87, -2.929], [-4.858, 4.675, -2.929], [-6.478, 1.87, -2.929], [-1.619, 4.675, -2.929], [-3.239, 1.87, -2.929], [-9.716, 0.0, -2.296], [-11.336, 2.805, -2.296], [-6.478, 0.0, -2.296], [-8.097, 2.805, -2.296], [-3.239, 0.0, -2.296], [-4.858, 2.805, -2.296], [0.0, 0.0, -2.296], [-1.619, 2.805, -2.296], [-9.716, 0.0, -0.316], [-11.336, 2.805, -0.316], [-6.478, 0.0, -0.316], [-8.097, 2.805, -0.316], [-3.239, 0.0, -0.316], [-4.858, 2.805, -0.316], [0.0, 0.0, -0.316], [-1.619, 2.805, -0.316], [-11.336, 4.675, 0.316], [0.0, 1.87, 0.316], [-8.097, 4.675, 0.316], [-9.716, 1.87, 0.316], [-4.858, 4.675, 0.316], [-6.478, 1.87, 0.316], [-1.619, 4.675, 0.316], [-3.239, 1.87, 0.316], [-11.336, 4.675, 2.296], [0.0, 1.87, 2.296], [-8.097, 4.675, 2.296], [-9.716, 1.87, 2.296], [-4.858, 4.675, 2.296], [-6.478, 1.87, 2.296], [-1.619, 4.675, 2.296], [-3.239, 1.87, 2.296], [-9.716, 0.0, 2.929], [-11.336, 2.805, 2.929], [-6.478, 0.0, 2.929], [-8.097, 2.805, 2.929], [-3.239, 0.0, 2.929], [-4.858, 2.805, 2.929], [0.0, 0.0, 2.929], [-1.619, 2.805, 2.929], [-9.716, -0.005, 4.918], [-11.338, 2.788, 4.924], [-6.482, 0.018, 4.915], [-8.095, 2.802, 4.91], [-3.234, 0.0, 4.909], [-4.87, 2.807, 4.909], [0.0, -0.002, 4.938], [-1.61, 2.8, 4.92], [-11.327, 4.658, 5.509], [-0.002, 1.869, 5.55], [-8.088, 4.667, 5.513], [-9.703, 1.867, 5.517], [-4.864, 4.679, 5.5], [-6.483, 1.879, 5.552], [-1.63, 4.666, 5.523], [-3.249, 1.874, 5.493], [-3.264, 1.886, 7.476], [-8.08, 4.654, 7.5], [-4.859, 4.687, 7.48], [-11.317, 4.63, 7.513], [-1.646, 4.654, 7.53], [-6.489, 1.896, 7.551], [-9.684, 1.865, 7.51], [-0.002, 1.868, 7.582], [-11.284, 2.768, 8.136], [0.006, 5.559, 8.029], [-8.108, 2.822, 8.194], [-9.69, 5.6, 8.071], [-1.678, 2.781, 8.132], [-6.473, 5.607, 8.094], [-4.85, 2.837, 8.124], [-3.272, 0.034, 8.098], [-12.936, 5.525, 10.054], [-11.27, 2.674, 10.19], [-0.018, 1.808, 10.407], [-6.465, 0.043, 10.07], [-9.721, 5.567, 10.033], [-3.238, 0.092, 10.06], [-4.858, 2.901, 10.112], [-1.676, 2.733, 10.175], [-8.124, 2.854, 10.231], [-9.625, 1.73, 10.965], [-6.454, 1.912, 10.566], [-1.663, 4.655, 10.572], [-11.31, 4.589, 10.64], [-4.804, 4.769, 10.833], [-8.116, 4.768, 10.849], [-3.377, 1.887, 11.071], [-6.518, 4.839, 13.117], [-4.29, 0.586, 13.13], [-2.101, 4.883, 13.149], [-4.261, 3.52, 13.13], [-10.96, 4.869, 13.238], [-8.742, 6.068, 13.153], [-13.06, 4.947, 14.938], [-8.764, 2.18, 14.971], [-13.125, 2.069, 15.025], [-6.682, 0.681, 15.146], [-6.592, 3.488, 15.207], [-4.508, 2.06, 15.154], [-2.32, 3.444, 15.154], [-2.331, 0.711, 15.157], [-10.875, 0.786, 15.164], [-10.984, 3.414, 15.23], [-4.473, 4.881, 15.225], [-8.837, 4.773, 15.192], [-11.482, 4.922, 17.216], [-2.84, 4.884, 17.256], [-7.196, 4.895, 17.267], [-11.499, 2.06, 17.251], [-2.835, 2.09, 17.235], [-7.167, 2.081, 17.228], [-9.34, 0.739, 17.192], [-0.724, 0.687, 17.179], [-5.065, 0.673, 17.246], [-9.386, 3.446, 17.251], [-0.698, 3.491, 17.16], [-5.042, 3.487, 17.272], [-8.834, 4.87, 19.351], [-13.141, 4.888, 19.295], [-4.506, 4.923, 19.35], [-10.927, 0.67, 19.318], [-2.279, 0.688, 19.315], [-6.639, 0.685, 19.372], [-10.944, 3.489, 19.319], [-2.302, 3.489, 19.326], [-6.6, 3.475, 19.317], [-8.828, 2.091, 19.336], [-13.154, 2.093, 19.295], [-4.507, 2.056, 19.342], [-11.492, 4.877, 21.387], [-2.868, 4.919, 21.402], [-7.226, 4.804, 21.41], [-11.544, 2.062, 21.316], [-2.866, 2.081, 21.348], [-7.188, 2.152, 21.384], [-9.362, 0.741, 21.445], [-0.73, 0.687, 21.447], [-5.114, 0.694, 21.527], [-9.434, 3.354, 21.564], [-0.718, 3.504, 21.445], [-5.016, 3.497, 21.445]]}, "structure_relaxed_in_r2scan": {"lattice_angstrom": [[0.0, 5.61, 0.0], [-12.955, 0.0, 0.0], [0.064, -1.316, 38.268]], "species": ["Ni", "Ni", "Ni", "Ni", "Ni", "Ni", "Ni", "Sb", "Sb", "Ni", "Ni", "Sb", "Sb", "Sb", "Sb", "Ni", "Ni", "Ni", "Ni", "Ni", "O", "O", "O", "O", "O", "O", "O", "O", "Zn", "Zn", "Zn", "Zn", "Zn", "Zn", "Zn", "Zn", "O", "O", "O", "O", "O", "O", "O", "O", "Zn", "Zn", "Zn", "Zn", "Zn", "Zn", "Zn", "Zn", "O", "O", "O", "O", "O", "O", "O", "O", "Zn", "Zn", "Zn", "Zn", "Zn", "Zn", "Zn", "Zn", "O", "O", "O", "O", "O", "O", "O", "O", "Zn", "Zn", "Zn", "Zn", "Zn", "Zn", "Zn", "Zn", "O", "O", "O", "O", "O", "O", "O", "O", "Zn", "Zn", "Zn", "Zn", "Zn", "Zn", "Zn", "Zn", "O", "O", "O", "O", "O", "O", "O", "O", "Zn", "Zn", "Zn", "Zn", "Zn", "Zn", "Zn", "Zn", "O", "O", "O", "O", "O", "O", "O", "O", "Zn", "Zn", "Zn", "Zn", "Zn", "Zn", "Zn", "Zn", "O", "O", "O", "O", "O", "O", "O", "O", "Zn", "Zn", "Zn", "Zn", "Zn", "Zn", "Zn", "Zn", "O", "O", "Zn", "O", "O", "O", "O", "O", "O", "Zn", "Zn", "Zn", "Zn", "Zn", "Zn", "Zn", "Sb", "Ni", "Sb", "Ni", "Sb", "Ni", "Ni", "Sb", "Sb", "Ni", "Ni", "Sb", "Ni", "Ni", "Ni", "Ni", "Ni", "Ni", "Sb", "Sb", "Sb", "Ni", "Ni", "Ni", "Ni", "Ni", "Ni", "Ni", "Ni", "Ni", "Ni", "Ni", "Ni", "Ni", "Ni", "Ni", "Ni", "Ni", "Ni", "Sb", "Sb", "Sb", "Sb", "Sb", "Sb", "Ni", "Ni", "Ni", "Ni", "Ni", "Ni", "Ni", "Ni", "Ni"], "cartesian_positions_angstrom": [[-7.606, 2.04, -14.917], [-12.071, 2.069, -14.875], [-3.348, 4.726, -14.866], [-3.417, 2.141, -14.844], [-7.813, 4.705, -14.666], [-11.884, 4.63, -14.804], [-9.859, 0.668, -14.744], [-1.196, 3.442, -14.704], [-5.561, 3.512, -14.651], [-5.452, 0.534, -14.55], [-1.142, 0.491, -14.546], [-9.8, 3.238, -14.393], [-3.232, 0.576, -12.908], [-7.304, 0.592, -12.787], [-12.092, 0.516, -12.849], [-1.215, 2.071, -12.626], [-5.213, 2.106, -12.622], [-9.661, 5.113, -12.579], [-7.836, 3.042, -12.61], [-11.598, 3.004, -12.605], [-4.876, 2.79, -10.805], [-1.591, 2.783, -10.826], [-3.238, 5.612, -10.774], [-8.079, 2.853, -10.695], [-11.341, 2.851, -10.7], [-9.71, 5.585, -10.672], [-12.885, 0.023, -10.705], [-6.549, 0.037, -10.712], [-9.712, 1.882, -10.19], [-1.57, 4.658, -10.245], [-4.901, 4.667, -10.24], [-3.229, 1.938, -10.131], [-6.467, 1.915, -10.039], [0.003, 1.898, -10.063], [-8.113, 4.676, -10.003], [-11.316, 4.678, -10.013], [-9.713, 1.874, -8.175], [-1.62, 4.672, -8.232], [-4.858, 4.676, -8.231], [-3.236, 1.884, -8.171], [-0.004, 1.877, -8.108], [-6.468, 1.879, -8.093], [-11.335, 4.677, -8.061], [-8.091, 4.678, -8.056], [-3.236, 5.604, -7.577], [-6.441, 5.604, -7.499], [-0.033, 5.603, -7.511], [-11.32, 2.79, -7.49], [-8.113, 2.791, -7.484], [-9.716, 0.029, -7.48], [-1.626, 2.831, -7.515], [-4.841, 2.834, -7.512], [-9.716, 0.004, -5.511], [-11.337, 2.8, -5.52], [-6.461, -0.001, -5.528], [-8.095, 2.801, -5.516], [-3.238, -0.001, -5.587], [-4.848, 2.811, -5.542], [-0.015, -0.002, -5.535], [-1.626, 2.81, -5.543], [-11.344, 4.677, -4.907], [-0.007, 1.869, -4.906], [-8.089, 4.678, -4.905], [-9.717, 1.873, -4.891], [-4.842, 4.678, -4.902], [-6.468, 1.872, -4.905], [-1.632, 4.677, -4.904], [-3.237, 1.858, -4.911], [-11.336, 4.675, -2.929], [0.0, 1.87, -2.929], [-8.097, 4.675, -2.929], [-9.716, 1.87, -2.929], [-4.858, 4.675, -2.929], [-6.478, 1.87, -2.929], [-1.619, 4.675, -2.929], [-3.239, 1.87, -2.929], [-9.716, 0.0, -2.296], [-11.336, 2.805, -2.296], [-6.478, 0.0, -2.296], [-8.097, 2.805, -2.296], [-3.239, 0.0, -2.296], [-4.858, 2.805, -2.296], [0.0, 0.0, -2.296], [-1.619, 2.805, -2.296], [-9.716, 0.0, -0.316], [-11.336, 2.805, -0.316], [-6.478, 0.0, -0.316], [-8.097, 2.805, -0.316], [-3.239, 0.0, -0.316], [-4.858, 2.805, -0.316], [0.0, 0.0, -0.316], [-1.619, 2.805, -0.316], [-11.336, 4.675, 0.316], [0.0, 1.87, 0.316], [-8.097, 4.675, 0.316], [-9.716, 1.87, 0.316], [-4.858, 4.675, 0.316], [-6.478, 1.87, 0.316], [-1.619, 4.675, 0.316], [-3.239, 1.87, 0.316], [-11.336, 4.675, 2.296], [0.0, 1.87, 2.296], [-8.097, 4.675, 2.296], [-9.716, 1.87, 2.296], [-4.858, 4.675, 2.296], [-6.478, 1.87, 2.296], [-1.619, 4.675, 2.296], [-3.239, 1.87, 2.296], [-9.716, 0.0, 2.929], [-11.336, 2.805, 2.929], [-6.478, 0.0, 2.929], [-8.097, 2.805, 2.929], [-3.239, 0.0, 2.929], [-4.858, 2.805, 2.929], [0.0, 0.0, 2.929], [-1.619, 2.805, 2.929], [-9.713, -0.01, 4.911], [-11.339, 2.78, 4.915], [-6.482, 0.012, 4.906], [-8.094, 2.799, 4.898], [-3.232, -0.008, 4.901], [-4.871, 2.801, 4.899], [0.001, -0.004, 4.931], [-1.604, 2.793, 4.912], [-11.325, 4.653, 5.511], [0.002, 1.866, 5.568], [-8.085, 4.66, 5.526], [-9.7, 1.865, 5.524], [-4.865, 4.674, 5.503], [-6.485, 1.875, 5.56], [-1.628, 4.66, 5.53], [-3.247, 1.87, 5.494], [-3.262, 1.884, 7.46], [-8.075, 4.642, 7.499], [-4.859, 4.683, 7.467], [-11.312, 4.619, 7.502], [-1.643, 4.644, 7.523], [-6.491, 1.889, 7.54], [-9.676, 1.863, 7.504], [0.003, 1.861, 7.591], [-11.266, 2.764, 8.161], [0.013, 5.541, 8.04], [-8.1, 2.814, 8.233], [-9.683, 5.597, 8.084], [-1.687, 2.774, 8.152], [-6.469, 5.604, 8.114], [-4.853, 2.832, 8.134], [-3.274, 0.032, 8.105], [-12.928, 5.503, 10.056], [-11.26, 2.659, 10.196], [-0.01, 1.795, 10.365], [-6.453, 0.037, 10.074], [-9.719, 5.548, 10.028], [-3.228, 0.081, 10.051], [-4.856, 2.897, 10.1], [-1.674, 2.718, 10.18], [-8.11, 2.838, 10.247], [-9.6, 1.695, 11.01], [-6.433, 1.9, 10.642], [-1.658, 4.643, 10.579], [-11.296, 4.571, 10.671], [-4.791, 4.76, 10.841], [-8.111, 4.764, 10.854], [-3.4, 1.871, 11.083], [-6.532, 4.833, 13.105], [-4.338, 0.595, 13.119], [-2.165, 4.906, 13.134], [-4.292, 3.531, 13.125], [-10.901, 4.91, 13.24], [-8.7, 6.109, 13.151], [-13.065, 4.969, 14.907], [-8.771, 2.168, 15.027], [-13.121, 2.08, 15.108], [-6.669, 0.688, 15.121], [-6.594, 3.51, 15.206], [-4.495, 2.075, 15.154], [-2.306, 3.464, 15.139], [-2.328, 0.712, 15.152], [-10.918, 0.788, 15.191], [-10.994, 3.461, 15.252], [-4.454, 4.882, 15.244], [-8.86, 4.779, 15.221], [-11.493, 4.924, 17.265], [-2.873, 4.893, 17.272], [-7.221, 4.915, 17.271], [-11.504, 2.081, 17.292], [-2.853, 2.089, 17.225], [-7.177, 2.084, 17.236], [-9.364, 0.747, 17.22], [-0.736, 0.672, 17.201], [-5.089, 0.692, 17.239], [-9.391, 3.436, 17.292], [-0.725, 3.518, 17.173], [-5.06, 3.481, 17.275], [-8.832, 4.882, 19.394], [-13.136, 4.879, 19.333], [-4.507, 4.945, 19.353], [-10.925, 0.671, 19.352], [-2.257, 0.686, 19.311], [-6.64, 0.665, 19.383], [-10.922, 3.507, 19.362], [-2.311, 3.507, 19.326], [-6.599, 3.515, 19.313], [-8.814, 2.092, 19.376], [-13.15, 2.116, 19.31], [-4.517, 2.061, 19.355], [-11.501, 4.879, 21.424], [-2.884, 4.945, 21.407], [-7.236, 4.802, 21.444], [-11.566, 2.072, 21.337], [-2.867, 2.074, 21.336], [-7.193, 2.18, 21.389], [-9.366, 0.745, 21.491], [-0.73, 0.684, 21.456], [-5.136, 0.699, 21.555], [-9.45, 3.357, 21.632], [-0.744, 3.524, 21.476], [-5.003, 3.516, 21.444]]}}, {"contact_face": "(001)", "contact_strains_percent": [6.4, 1.7], "area_angstrom2": 72.7, "formula": "Ni59O72Sb24Zn72", "electron_barrier_eV": -0.26, "hole_barrier_eV": 2.76, "interface_energy_J_per_m2": 1.21, "rough_electron_barrier_at_the_opposite_face_eV": 0.24, "k_mesh": [6, 2, 1], "largest_force_eV_per_angstrom": 0.108, "relaxation_settled": true, "thickest_mixed_layer_angstrom": 0.0, "contact_atoms": 83, "contact_atoms_over_3.6_angstrom_from_the_semiconductors": 70, "structure_from_the_learned_potential": {"lattice_angstrom": [[0.0, 5.61, 0.0], [-12.955, 0.0, 0.0], [3.23, -1.871, 40.081]], "species": ["Ni", "Ni", "Ni", "Ni", "Ni", "Ni", "Ni", "Sb", "Ni", "Sb", "Sb", "Ni", "Sb", "Sb", "Sb", "Ni", "Ni", "Ni", "Ni", "O", "O", "O", "O", "O", "O", "O", "O", "Zn", "Zn", "Zn", "Zn", "Zn", "Zn", "Zn", "Zn", "O", "O", "O", "O", "O", "O", "O", "O", "Zn", "Zn", "Zn", "Zn", "Zn", "Zn", "Zn", "Zn", "O", "O", "O", "O", "O", "O", "O", "O", "Zn", "Zn", "Zn", "Zn", "Zn", "Zn", "Zn", "Zn", "O", "O", "O", "O", "O", "O", "O", "O", "Zn", "Zn", "Zn", "Zn", "Zn", "Zn", "Zn", "Zn", "O", "O", "O", "O", "O", "O", "O", "O", "Zn", "Zn", "Zn", "Zn", "Zn", "Zn", "Zn", "Zn", "O", "O", "O", "O", "O", "O", "O", "O", "Zn", "Zn", "Zn", "Zn", "Zn", "Zn", "Zn", "Zn", "O", "O", "O", "O", "O", "O", "O", "O", "Zn", "Zn", "Zn", "Zn", "Zn", "Zn", "Zn", "Zn", "Zn", "O", "O", "O", "O", "O", "O", "Zn", "Zn", "Zn", "Zn", "O", "O", "Zn", "Zn", "Zn", "O", "O", "O", "Zn", "Zn", "O", "O", "O", "O", "Zn", "Zn", "Zn", "Zn", "Zn", "Zn", "O", "Ni", "Sb", "Sb", "Sb", "Sb", "Sb", "Sb", "Ni", "Ni", "Ni", "Ni", "Ni", "Ni", "Ni", "Ni", "Ni", "Ni", "Ni", "Ni", "Ni", "Ni", "Ni", "Sb", "Sb", "Sb", "Ni", "Ni", "Ni", "Ni", "Ni", "Ni", "Sb", "Sb", "Sb", "Ni", "Ni", "Ni", "Ni", "Ni", "Ni", "Ni", "Ni", "Ni", "Ni", "Ni", "Ni", "Sb", "Sb", "Sb", "Ni", "Ni", "Ni", "Ni", "Ni", "Ni", "Sb", "Sb", "Sb", "Ni", "Ni", "Ni", "Ni", "Ni", "Ni"], "cartesian_positions_angstrom": [[-12.383, 4.718, -14.979], [-3.808, 4.707, -14.958], [-8.119, 4.791, -14.954], [-3.761, 1.779, -14.852], [-12.487, 1.809, -14.873], [-8.055, 1.778, -14.887], [-1.617, 3.351, -14.586], [-10.294, 0.552, -14.474], [-10.222, 3.204, -14.394], [-1.614, 0.382, -14.339], [-5.911, 0.435, -14.24], [-5.978, 3.262, -14.289], [-8.097, 3.292, -12.904], [-12.212, 3.258, -12.824], [-3.903, 3.242, -12.819], [-3.528, 0.164, -12.664], [-12.615, 0.16, -12.659], [-10.06, 4.782, -12.488], [-1.592, 2.19, -12.495], [-8.079, 2.794, -10.821], [-3.263, 0.031, -10.763], [-12.937, 0.013, -10.755], [-9.751, 5.566, -10.764], [-4.78, 2.853, -10.801], [-6.487, 0.011, -10.736], [-1.613, 2.746, -10.622], [-11.389, 2.804, -10.727], [-1.634, 4.672, -10.197], [-6.411, 1.842, -10.22], [-9.739, 1.839, -10.211], [-4.922, 4.729, -10.122], [-8.061, 4.75, -10.123], [-11.358, 4.673, -10.032], [-3.253, 1.844, -10.021], [-12.953, 1.822, -10.01], [-1.62, 4.679, -8.194], [-9.709, 1.865, -8.226], [-6.469, 1.892, -8.218], [-8.106, 4.677, -8.157], [-4.854, 4.678, -8.146], [-11.339, 4.671, -8.094], [-3.248, 1.867, -8.081], [-12.944, 1.859, -8.067], [-6.479, 0.024, -7.544], [-11.3, 2.786, -7.491], [-1.621, 2.826, -7.5], [-8.09, 2.8, -7.55], [-4.884, 2.817, -7.498], [-3.234, 5.588, -7.498], [-9.706, 5.624, -7.508], [-0.025, 5.586, -7.473], [-9.711, 0.006, -5.542], [-11.324, 2.802, -5.529], [-6.482, 0.008, -5.563], [-8.097, 2.805, -5.572], [-3.24, -0.002, -5.531], [-4.867, 2.809, -5.531], [-0.003, -0.005, -5.514], [-1.62, 2.81, -5.532], [-11.328, 4.675, -4.901], [0.001, 1.873, -4.903], [-8.091, 4.67, -4.912], [-9.703, 1.87, -4.898], [-4.87, 4.681, -4.905], [-6.486, 1.868, -4.904], [-1.627, 4.673, -4.89], [-3.244, 1.872, -4.906], [-11.336, 4.675, -2.929], [0.0, 1.87, -2.929], [-8.097, 4.675, -2.929], [-9.716, 1.87, -2.929], [-4.858, 4.675, -2.929], [-6.478, 1.87, -2.929], [-1.619, 4.675, -2.929], [-3.239, 1.87, -2.929], [-9.716, 0.0, -2.296], [-11.336, 2.805, -2.296], [-6.478, 0.0, -2.296], [-8.097, 2.805, -2.296], [-3.239, 0.0, -2.296], [-4.858, 2.805, -2.296], [0.0, 0.0, -2.296], [-1.619, 2.805, -2.296], [-9.716, 0.0, -0.316], [-11.336, 2.805, -0.316], [-6.478, 0.0, -0.316], [-8.097, 2.805, -0.316], [-3.239, 0.0, -0.316], [-4.858, 2.805, -0.316], [0.0, 0.0, -0.316], [-1.619, 2.805, -0.316], [-11.336, 4.675, 0.316], [0.0, 1.87, 0.316], [-8.097, 4.675, 0.316], [-9.716, 1.87, 0.316], [-4.858, 4.675, 0.316], [-6.478, 1.87, 0.316], [-1.619, 4.675, 0.316], [-3.239, 1.87, 0.316], [-11.336, 4.675, 2.296], [0.0, 1.87, 2.296], [-8.097, 4.675, 2.296], [-9.716, 1.87, 2.296], [-4.858, 4.675, 2.296], [-6.478, 1.87, 2.296], [-1.619, 4.675, 2.296], [-3.239, 1.87, 2.296], [-9.716, 0.0, 2.929], [-11.336, 2.805, 2.929], [-6.478, 0.0, 2.929], [-8.097, 2.805, 2.929], [-3.239, 0.0, 2.929], [-4.858, 2.805, 2.929], [0.0, 0.0, 2.929], [-1.619, 2.805, 2.929], [-9.72, -0.008, 4.926], [-11.337, 2.801, 4.922], [-6.48, 0.007, 4.925], [-8.099, 2.806, 4.921], [-3.238, 0.007, 4.924], [-4.858, 2.814, 4.92], [0.003, -0.008, 4.926], [-1.619, 2.806, 4.922], [-11.337, 4.665, 5.526], [-0.003, 1.864, 5.507], [-8.095, 4.673, 5.519], [-9.716, 1.864, 5.506], [-4.859, 4.682, 5.514], [-6.477, 1.877, 5.514], [-1.624, 4.674, 5.518], [-3.242, 1.877, 5.513], [-4.859, 2.83, 8.111], [-8.085, 4.67, 7.528], [-1.633, 4.67, 7.527], [-11.336, 4.648, 7.542], [-4.859, 4.69, 7.517], [-0.004, 1.854, 7.512], [-9.712, 1.853, 7.509], [-8.103, 2.794, 8.1], [-11.335, 2.764, 8.098], [-1.615, 2.794, 8.098], [-3.246, 5.637, 8.086], [-6.467, 1.898, 7.515], [-3.25, 1.897, 7.516], [-6.473, 5.638, 8.086], [-9.711, 5.599, 8.088], [-0.007, 5.598, 8.086], [-3.246, 5.697, 10.082], [-6.478, 5.701, 10.082], [-11.336, 2.693, 10.118], [-3.216, 1.91, 10.787], [-6.506, 1.913, 10.792], [-1.582, 2.773, 10.106], [-8.141, 2.772, 10.107], [-0.012, 5.574, 10.107], [-9.714, 5.576, 10.108], [-9.709, 1.811, 10.768], [-0.014, 1.812, 10.751], [-4.864, 4.818, 10.749], [-11.341, 4.605, 10.632], [-8.085, 4.676, 10.673], [-1.644, 4.674, 10.679], [-4.858, 2.89, 10.161], [-4.859, 2.938, 12.38], [-7.044, 4.179, 13.045], [-2.677, 4.182, 13.056], [-11.341, 4.258, 13.202], [-9.213, 1.432, 14.15], [-0.521, 1.431, 14.17], [-4.86, 1.362, 14.357], [-4.862, 4.322, 14.462], [-9.181, 4.213, 14.563], [-0.542, 4.212, 14.573], [-2.654, 0.105, 15.048], [-7.076, 0.109, 15.03], [-7.054, 2.706, 15.053], [-2.678, 2.711, 15.069], [-11.344, 2.688, 15.086], [-11.344, 0.165, 15.111], [-4.864, 0.014, 16.592], [-9.186, 0.101, 16.546], [-0.543, 0.097, 16.562], [-4.867, 2.799, 16.534], [-9.193, 2.73, 16.553], [-0.537, 2.728, 16.565], [-2.688, 4.217, 17.118], [-7.039, 4.221, 17.091], [-11.342, 4.217, 17.13], [-2.712, 1.414, 17.155], [-7.016, 1.413, 17.137], [-11.342, 1.43, 17.19], [-4.858, 4.203, 18.747], [-9.184, 4.218, 18.711], [-0.544, 4.211, 18.726], [-4.862, 1.425, 18.762], [-9.175, 1.421, 18.78], [-0.554, 1.42, 18.796], [-2.711, 0.015, 19.306], [-7.014, 0.015, 19.277], [-11.344, 0.03, 19.292], [-2.705, 2.806, 19.314], [-7.022, 2.818, 19.273], [-11.345, 2.8, 19.323], [-4.87, 0.017, 20.863], [-9.162, 0.002, 20.857], [-0.557, -0.006, 20.871], [-4.862, 2.812, 20.884], [-9.185, 2.83, 20.882], [-0.543, 2.824, 20.904], [-2.713, 4.217, 21.414], [-7.01, 4.214, 21.377], [-11.341, 4.241, 21.376], [-2.699, 1.404, 21.438], [-7.024, 1.433, 21.364], [-11.343, 1.382, 21.425], [-4.853, 4.245, 23.016], [-9.158, 4.251, 23.008], [-0.578, 4.242, 23.031], [-4.826, 1.403, 23.082], [-9.208, 1.388, 23.062], [-0.556, 1.371, 23.088], [-2.697, -0.032, 23.648], [-7.006, 0.073, 23.503], [-11.36, -0.061, 23.603], [-2.708, 2.829, 23.625], [-7.012, 2.795, 23.55], [-11.367, 2.857, 23.494]]}, "structure_relaxed_in_r2scan": {"lattice_angstrom": [[0.0, 5.61, 0.0], [-12.955, 0.0, 0.0], [3.224, -1.88, 40.104]], "species": ["Ni", "Ni", "Ni", "Ni", "Ni", "Ni", "Ni", "Sb", "Ni", "Sb", "Sb", "Ni", "Sb", "Sb", "Sb", "Ni", "Ni", "Ni", "Ni", "O", "O", "O", "O", "O", "O", "O", "O", "Zn", "Zn", "Zn", "Zn", "Zn", "Zn", "Zn", "Zn", "O", "O", "O", "O", "O", "O", "O", "O", "Zn", "Zn", "Zn", "Zn", "Zn", "Zn", "Zn", "Zn", "O", "O", "O", "O", "O", "O", "O", "O", "Zn", "Zn", "Zn", "Zn", "Zn", "Zn", "Zn", "Zn", "O", "O", "O", "O", "O", "O", "O", "O", "Zn", "Zn", "Zn", "Zn", "Zn", "Zn", "Zn", "Zn", "O", "O", "O", "O", "O", "O", "O", "O", "Zn", "Zn", "Zn", "Zn", "Zn", "Zn", "Zn", "Zn", "O", "O", "O", "O", "O", "O", "O", "O", "Zn", "Zn", "Zn", "Zn", "Zn", "Zn", "Zn", "Zn", "O", "O", "O", "O", "O", "O", "O", "O", "Zn", "Zn", "Zn", "Zn", "Zn", "Zn", "Zn", "Zn", "Zn", "O", "O", "O", "O", "O", "O", "Zn", "Zn", "Zn", "Zn", "O", "O", "Zn", "Zn", "Zn", "O", "O", "O", "Zn", "Zn", "O", "O", "O", "O", "Zn", "Zn", "Zn", "Zn", "Zn", "Zn", "O", "Ni", "Sb", "Sb", "Sb", "Sb", "Sb", "Sb", "Ni", "Ni", "Ni", "Ni", "Ni", "Ni", "Ni", "Ni", "Ni", "Ni", "Ni", "Ni", "Ni", "Ni", "Ni", "Sb", "Sb", "Sb", "Ni", "Ni", "Ni", "Ni", "Ni", "Ni", "Sb", "Sb", "Sb", "Ni", "Ni", "Ni", "Ni", "Ni", "Ni", "Ni", "Ni", "Ni", "Ni", "Ni", "Ni", "Sb", "Sb", "Sb", "Ni", "Ni", "Ni", "Ni", "Ni", "Ni", "Sb", "Sb", "Sb", "Ni", "Ni", "Ni", "Ni", "Ni", "Ni"], "cartesian_positions_angstrom": [[-12.391, 4.746, -15.019], [-3.794, 4.742, -14.988], [-8.096, 4.801, -14.949], [-3.745, 1.773, -14.854], [-12.476, 1.797, -14.896], [-8.057, 1.775, -14.878], [-1.613, 3.356, -14.6], [-10.291, 0.547, -14.47], [-10.219, 3.207, -14.381], [-1.601, 0.393, -14.316], [-5.894, 0.449, -14.221], [-5.995, 3.277, -14.291], [-8.12, 3.3, -12.905], [-12.227, 3.277, -12.86], [-3.905, 3.257, -12.845], [-3.498, 0.142, -12.653], [-12.58, 0.189, -12.658], [-10.078, 4.796, -12.467], [-1.601, 2.203, -12.483], [-8.082, 2.796, -10.815], [-3.26, 0.026, -10.746], [-12.943, 0.018, -10.748], [-9.755, 5.574, -10.734], [-4.772, 2.844, -10.796], [-6.488, 0.003, -10.695], [-1.616, 2.746, -10.618], [-11.393, 2.81, -10.693], [-1.63, 4.674, -10.197], [-6.411, 1.846, -10.235], [-9.746, 1.853, -10.212], [-4.916, 4.713, -10.116], [-8.072, 4.744, -10.11], [-11.368, 4.675, -10.023], [-3.256, 1.845, -10.01], [-12.947, 1.83, -9.998], [-1.62, 4.677, -8.188], [-9.708, 1.866, -8.212], [-6.468, 1.893, -8.214], [-8.11, 4.673, -8.138], [-4.851, 4.674, -8.132], [-11.344, 4.674, -8.079], [-3.248, 1.864, -8.069], [-12.949, 1.858, -8.053], [-6.479, 0.026, -7.555], [-11.299, 2.788, -7.493], [-1.623, 2.826, -7.497], [-8.088, 2.796, -7.55], [-4.887, 2.814, -7.496], [-3.234, 5.586, -7.496], [-9.708, 5.628, -7.508], [-0.028, 5.586, -7.468], [-9.711, 0.003, -5.534], [-11.324, 2.799, -5.523], [-6.481, 0.005, -5.563], [-8.096, 2.801, -5.563], [-3.24, -0.006, -5.524], [-4.867, 2.805, -5.523], [-0.004, -0.008, -5.505], [-1.62, 2.807, -5.524], [-11.327, 4.673, -4.905], [0.003, 1.872, -4.907], [-8.089, 4.669, -4.918], [-9.702, 1.869, -4.901], [-4.871, 4.68, -4.91], [-6.486, 1.865, -4.908], [-1.627, 4.671, -4.892], [-3.244, 1.869, -4.909], [-11.336, 4.675, -2.929], [0.0, 1.87, -2.929], [-8.097, 4.675, -2.929], [-9.716, 1.87, -2.929], [-4.858, 4.675, -2.929], [-6.478, 1.87, -2.929], [-1.619, 4.675, -2.929], [-3.239, 1.87, -2.929], [-9.716, 0.0, -2.296], [-11.336, 2.805, -2.296], [-6.478, 0.0, -2.296], [-8.097, 2.805, -2.296], [-3.239, 0.0, -2.296], [-4.858, 2.805, -2.296], [0.0, 0.0, -2.296], [-1.619, 2.805, -2.296], [-9.716, 0.0, -0.316], [-11.336, 2.805, -0.316], [-6.478, 0.0, -0.316], [-8.097, 2.805, -0.316], [-3.239, 0.0, -0.316], [-4.858, 2.805, -0.316], [0.0, 0.0, -0.316], [-1.619, 2.805, -0.316], [-11.336, 4.675, 0.316], [0.0, 1.87, 0.316], [-8.097, 4.675, 0.316], [-9.716, 1.87, 0.316], [-4.858, 4.675, 0.316], [-6.478, 1.87, 0.316], [-1.619, 4.675, 0.316], [-3.239, 1.87, 0.316], [-11.336, 4.675, 2.296], [0.0, 1.87, 2.296], [-8.097, 4.675, 2.296], [-9.716, 1.87, 2.296], [-4.858, 4.675, 2.296], [-6.478, 1.87, 2.296], [-1.619, 4.675, 2.296], [-3.239, 1.87, 2.296], [-9.716, 0.0, 2.929], [-11.336, 2.805, 2.929], [-6.478, 0.0, 2.929], [-8.097, 2.805, 2.929], [-3.239, 0.0, 2.929], [-4.858, 2.805, 2.929], [0.0, 0.0, 2.929], [-1.619, 2.805, 2.929], [-9.723, -0.008, 4.929], [-11.337, 2.801, 4.923], [-6.498, -0.005, 4.899], [-8.118, 2.812, 4.908], [-3.22, -0.005, 4.898], [-4.859, 2.806, 4.906], [0.006, -0.008, 4.931], [-1.6, 2.812, 4.908], [-11.336, 4.662, 5.56], [0.002, 1.865, 5.543], [-8.1, 4.669, 5.556], [-9.719, 1.864, 5.539], [-4.859, 4.695, 5.484], [-6.495, 1.87, 5.487], [-1.618, 4.67, 5.555], [-3.223, 1.87, 5.487], [-4.86, 2.836, 7.96], [-8.083, 4.664, 7.552], [-1.637, 4.666, 7.551], [-11.336, 4.64, 7.575], [-4.859, 4.736, 7.449], [-0.004, 1.858, 7.54], [-9.713, 1.857, 7.534], [-8.083, 2.783, 8.167], [-11.333, 2.753, 8.176], [-1.639, 2.786, 8.165], [-3.264, 5.649, 8.133], [-6.502, 1.881, 7.454], [-3.217, 1.88, 7.454], [-6.455, 5.648, 8.129], [-9.704, 5.601, 8.136], [-0.015, 5.598, 8.132], [-3.274, 5.721, 10.116], [-6.445, 5.72, 10.111], [-11.33, 2.663, 10.196], [-3.392, 1.968, 10.84], [-6.33, 1.967, 10.83], [-1.636, 2.768, 10.164], [-8.086, 2.764, 10.164], [-0.019, 5.565, 10.149], [-9.702, 5.569, 10.15], [-9.65, 1.808, 10.839], [-0.062, 1.813, 10.79], [-4.86, 4.692, 10.747], [-11.335, 4.602, 10.667], [-8.038, 4.686, 10.674], [-1.685, 4.688, 10.686], [-4.859, 2.921, 9.882], [-4.863, 2.934, 12.696], [-6.997, 4.203, 13.066], [-2.726, 4.195, 13.081], [-11.348, 4.261, 13.23], [-9.229, 1.466, 14.032], [-0.517, 1.455, 14.074], [-4.859, 1.305, 14.513], [-4.87, 4.393, 14.638], [-9.17, 4.199, 14.549], [-0.559, 4.192, 14.566], [-2.613, 0.111, 15.079], [-7.125, 0.126, 15.051], [-7.028, 2.667, 15.014], [-2.703, 2.676, 15.046], [-11.342, 2.661, 15.066], [-11.34, 0.22, 15.076], [-4.866, -0.008, 16.76], [-9.211, 0.115, 16.509], [-0.516, 0.11, 16.528], [-4.869, 2.829, 16.605], [-9.183, 2.71, 16.507], [-0.541, 2.71, 16.531], [-2.659, 4.195, 17.128], [-7.071, 4.199, 17.084], [-11.343, 4.213, 17.086], [-2.717, 1.427, 17.178], [-7.012, 1.427, 17.155], [-11.339, 1.434, 17.186], [-4.854, 4.164, 18.825], [-9.194, 4.21, 18.674], [-0.533, 4.208, 18.7], [-4.859, 1.453, 18.821], [-9.172, 1.417, 18.739], [-0.553, 1.414, 18.76], [-2.726, 0.007, 19.312], [-6.992, -0.008, 19.274], [-11.341, 0.015, 19.279], [-2.683, 2.802, 19.354], [-7.032, 2.821, 19.302], [-11.344, 2.813, 19.319], [-4.874, 0.005, 20.896], [-9.157, 0.006, 20.827], [-0.553, 0.005, 20.853], [-4.86, 2.818, 20.956], [-9.197, 2.817, 20.863], [-0.525, 2.808, 20.895], [-2.701, 4.224, 21.459], [-7.021, 4.212, 21.425], [-11.34, 4.251, 21.394], [-2.692, 1.391, 21.466], [-7.033, 1.416, 21.383], [-11.336, 1.379, 21.422], [-4.849, 4.253, 23.06], [-9.164, 4.256, 22.991], [-0.581, 4.252, 23.028], [-4.827, 1.388, 23.114], [-9.209, 1.384, 23.059], [-0.553, 1.373, 23.094], [-2.691, -0.015, 23.695], [-7.015, 0.074, 23.547], [-11.362, -0.058, 23.63], [-2.719, 2.821, 23.653], [-7.0, 2.777, 23.58], [-11.36, 2.862, 23.508]]}}, {"contact_face": "(101)", "contact_strains_percent": [6.4, 5.0], "area_angstrom2": 36.3, "formula": "Ni23O36Sb10Zn36", "electron_barrier_eV": -0.57, "hole_barrier_eV": 3.06, "interface_energy_J_per_m2": 1.07, "rough_electron_barrier_at_the_opposite_face_eV": 0.68, "k_mesh": [6, 4, 1], "largest_force_eV_per_angstrom": 0.054, "relaxation_settled": true, "thickest_mixed_layer_angstrom": 0.0, "contact_atoms": 33, "contact_atoms_over_3.6_angstrom_from_the_semiconductors": 28, "structure_from_the_learned_potential": {"lattice_angstrom": [[0.0, 5.61, 0.0], [-6.478, 0.0, 0.0], [-1.031, 1.573, 37.213]], "species": ["Ni", "Sb", "Ni", "Sb", "Ni", "Ni", "Ni", "Ni", "Sb", "Sb", "Ni", "O", "O", "O", "O", "Zn", "Zn", "Zn", "Zn", "O", "O", "O", "O", "Zn", "Zn", "Zn", "Zn", "O", "O", "O", "O", "Zn", "Zn", "Zn", "Zn", "O", "O", "O", "O", "Zn", "Zn", "Zn", "Zn", "O", "O", "O", "O", "Zn", "Zn", "Zn", "Zn", "O", "O", "O", "O", "Zn", "Zn", "Zn", "Zn", "O", "O", "O", "O", "Zn", "Zn", "Zn", "Zn", "O", "O", "O", "O", "Zn", "Zn", "Zn", "Zn", "O", "O", "Zn", "O", "O", "Zn", "Zn", "Zn", "Sb", "Sb", "Ni", "Ni", "Ni", "Ni", "Sb", "Ni", "Ni", "Sb", "Ni", "Ni", "Ni", "Ni", "Sb", "Ni", "Ni", "Sb", "Ni", "Ni", "Ni", "Ni"], "cartesian_positions_angstrom": [[-1.133, 2.851, -15.643], [-1.071, 0.019, -15.622], [-4.5, 0.038, -15.482], [-4.468, 2.826, -15.386], [-2.682, 1.37, -14.258], [-2.714, 4.303, -14.254], [0.336, 4.24, -14.023], [0.305, 1.438, -14.037], [-4.283, 0.051, -12.834], [-1.373, 2.849, -12.793], [-4.3, 2.817, -12.782], [-4.776, 2.807, -10.848], [-1.551, 2.818, -10.716], [-3.363, 5.607, -10.787], [-6.496, 5.599, -10.618], [-6.342, 1.822, -10.133], [-3.228, 1.857, -10.115], [-1.664, 4.777, -10.149], [-4.96, 4.598, -10.051], [-6.45, 1.89, -8.152], [-3.22, 1.867, -8.161], [-1.653, 4.68, -8.166], [-4.859, 4.657, -8.095], [-6.501, 0.005, -7.539], [-3.249, 5.61, -7.493], [-1.597, 2.816, -7.529], [-4.836, 2.79, -7.472], [-3.24, 0.004, -5.527], [-4.852, 2.802, -5.513], [-0.007, 0.002, -5.555], [-1.615, 2.808, -5.553], [-4.868, 4.682, -4.907], [-0.003, 1.865, -4.906], [-1.619, 4.673, -4.906], [-3.226, 1.873, -4.899], [-4.858, 4.675, -2.929], [0.0, 1.87, -2.929], [-1.619, 4.675, -2.929], [-3.239, 1.87, -2.929], [-3.239, 0.0, -2.296], [-4.858, 2.805, -2.296], [0.0, 0.0, -2.296], [-1.619, 2.805, -2.296], [-3.239, 0.0, -0.316], [-4.858, 2.805, -0.316], [0.0, 0.0, -0.316], [-1.619, 2.805, -0.316], [-4.858, 4.675, 0.316], [0.0, 1.87, 0.316], [-1.619, 4.675, 0.316], [-3.239, 1.87, 0.316], [-4.858, 4.675, 2.296], [0.0, 1.87, 2.296], [-1.619, 4.675, 2.296], [-3.239, 1.87, 2.296], [-3.239, 0.0, 2.929], [-4.858, 2.805, 2.929], [0.0, 0.0, 2.929], [-1.619, 2.805, 2.929], [-3.242, 0.002, 4.933], [-4.855, 2.808, 4.934], [-0.004, -0.002, 4.925], [-1.62, 2.803, 4.922], [-4.864, 4.679, 5.515], [-0.003, 1.867, 5.501], [-1.622, 4.669, 5.506], [-3.234, 1.872, 5.516], [-0.002, 1.862, 7.508], [-1.626, 4.659, 7.514], [-3.223, 1.876, 7.534], [-4.871, 4.689, 7.534], [-4.865, 2.801, 8.051], [-3.23, 5.606, 8.071], [-0.032, 0.005, 8.104], [-1.596, 2.804, 8.125], [-4.856, 2.833, 10.071], [-3.246, 5.626, 10.106], [-4.886, 4.703, 10.514], [-0.062, -0.015, 10.122], [-1.58, 2.778, 10.148], [-3.244, 1.892, 10.57], [-6.452, 1.854, 10.826], [-1.651, 4.657, 10.83], [-5.491, 1.593, 13.295], [-2.16, 4.412, 13.409], [-3.93, 3.032, 14.7], [-3.93, 0.174, 14.708], [-0.47, 3.043, 14.804], [-0.467, 0.166, 14.814], [-2.215, 1.603, 15.906], [-2.224, 4.411, 16.014], [-5.414, 1.61, 16.174], [-5.399, 4.403, 16.241], [-3.664, 0.238, 17.5], [-3.656, 2.97, 17.504], [-0.735, 2.987, 17.498], [-0.727, 0.222, 17.496], [-5.426, 1.608, 18.776], [-5.411, 4.404, 18.774], [-2.199, 1.598, 19.033], [-2.224, 4.413, 18.98], [-0.436, 0.166, 20.234], [-0.454, 3.04, 20.236], [-3.949, 3.009, 20.315], [-3.965, 0.197, 20.316]]}, "structure_relaxed_in_r2scan": {"lattice_angstrom": [[0.0, 5.61, 0.0], [-6.478, 0.0, 0.0], [-0.973, 1.554, 37.07]], "species": ["Ni", "Sb", "Ni", "Sb", "Ni", "Ni", "Ni", "Ni", "Sb", "Sb", "Ni", "O", "O", "O", "O", "Zn", "Zn", "Zn", "Zn", "O", "O", "O", "O", "Zn", "Zn", "Zn", "Zn", "O", "O", "O", "O", "Zn", "Zn", "Zn", "Zn", "O", "O", "O", "O", "Zn", "Zn", "Zn", "Zn", "O", "O", "O", "O", "Zn", "Zn", "Zn", "Zn", "O", "O", "O", "O", "Zn", "Zn", "Zn", "Zn", "O", "O", "O", "O", "Zn", "Zn", "Zn", "Zn", "O", "O", "O", "O", "Zn", "Zn", "Zn", "Zn", "O", "O", "Zn", "O", "O", "Zn", "Zn", "Zn", "Sb", "Sb", "Ni", "Ni", "Ni", "Ni", "Sb", "Ni", "Ni", "Sb", "Ni", "Ni", "Ni", "Ni", "Sb", "Ni", "Ni", "Sb", "Ni", "Ni", "Ni", "Ni"], "cartesian_positions_angstrom": [[-1.169, 2.95, -15.607], [-1.032, -0.102, -15.544], [-4.572, 0.129, -15.502], [-4.47, 2.696, -15.399], [-2.623, 1.344, -14.27], [-2.892, 4.314, -14.26], [0.473, 4.198, -13.967], [0.214, 1.466, -14.036], [-4.321, 0.146, -12.824], [-1.405, 2.937, -12.837], [-4.306, 2.733, -12.736], [-4.75, 2.804, -10.789], [-1.536, 2.816, -10.736], [-3.353, 5.604, -10.777], [-6.478, 5.603, -10.563], [-6.34, 1.839, -10.138], [-3.187, 1.851, -10.107], [-1.656, 4.767, -10.166], [-4.935, 4.603, -10.036], [-6.443, 1.896, -8.138], [-3.204, 1.864, -8.145], [-1.651, 4.676, -8.164], [-4.849, 4.656, -8.07], [-6.498, 0.006, -7.562], [-3.238, 5.609, -7.492], [-1.586, 2.82, -7.526], [-4.824, 2.786, -7.478], [-3.236, 0.002, -5.515], [-4.846, 2.799, -5.506], [-0.004, 0.0, -5.557], [-1.609, 2.807, -5.54], [-4.867, 4.681, -4.919], [0.004, 1.861, -4.916], [-1.612, 4.675, -4.914], [-3.22, 1.872, -4.906], [-4.858, 4.675, -2.929], [0.0, 1.87, -2.929], [-1.619, 4.675, -2.929], [-3.239, 1.87, -2.929], [-3.239, 0.0, -2.296], [-4.858, 2.805, -2.296], [0.0, 0.0, -2.296], [-1.619, 2.805, -2.296], [-3.239, 0.0, -0.316], [-4.858, 2.805, -0.316], [0.0, 0.0, -0.316], [-1.619, 2.805, -0.316], [-4.858, 4.675, 0.316], [0.0, 1.87, 0.316], [-1.619, 4.675, 0.316], [-3.239, 1.87, 0.316], [-4.858, 4.675, 2.296], [0.0, 1.87, 2.296], [-1.619, 4.675, 2.296], [-3.239, 1.87, 2.296], [-3.239, 0.0, 2.929], [-4.858, 2.805, 2.929], [0.0, 0.0, 2.929], [-1.619, 2.805, 2.929], [-3.253, 0.012, 4.921], [-4.872, 2.82, 4.922], [-0.019, 0.011, 4.921], [-1.633, 2.817, 4.912], [-4.874, 4.693, 5.536], [-0.018, 1.884, 5.528], [-1.637, 4.68, 5.536], [-3.249, 1.885, 5.528], [-0.037, 1.901, 7.52], [-1.66, 4.682, 7.529], [-3.257, 1.906, 7.518], [-4.892, 4.72, 7.534], [-4.887, 2.829, 8.105], [-3.256, 5.652, 8.13], [-0.057, 0.034, 8.126], [-1.644, 2.822, 8.19], [-4.902, 2.893, 10.099], [-3.285, 5.698, 10.141], [-4.917, 4.765, 10.555], [-0.098, 0.031, 10.124], [-1.66, 2.795, 10.189], [-3.328, 1.944, 10.796], [-6.504, 1.902, 10.851], [-1.686, 4.702, 10.838], [-5.433, 1.639, 13.26], [-2.093, 4.467, 13.389], [-3.68, 2.914, 14.601], [-3.945, 0.131, 14.634], [-0.583, 2.963, 14.751], [-0.326, 0.124, 14.765], [-2.144, 1.426, 15.984], [-2.199, 4.454, 16.007], [-5.356, 1.653, 16.061], [-5.318, 4.221, 16.114], [-3.867, 0.2, 17.456], [-3.55, 2.888, 17.47], [-0.736, 2.964, 17.449], [-0.416, 0.123, 17.447], [-5.411, 1.686, 18.758], [-5.316, 4.236, 18.77], [-2.13, 1.423, 18.886], [-2.221, 4.493, 18.827], [-0.308, 0.076, 20.111], [-0.634, 3.034, 20.109], [-3.674, 2.925, 20.225], [-4.007, 0.193, 20.239]]}}], "notes_on_the_results": {"notes": ["at electron barriers under 0.37 eV the Fermi level is inside r²SCAN's own conduction band, whose electrons may hold the barrier up", "the search could add or remove atoms at the chemical potentials given, as if from a reservoir, and the interface energy includes what that gained; had the two crystals been their only source, with pure elements left over, the same cells would give 1.28 J/m², or less if those elements reacted in turn"]}, "run_times": ["structure search with the learned potential PET-MAD, 3 runs (105 to 227 atoms): 464 to 910 s each on 16 vCPUs (AMD EPYC, Intel Xeon).", "r²SCAN relaxation in our DFT code, 3 runs (105 to 227 atoms): 358 to 601 s each on 16 vCPUs (Intel Xeon).", "r²SCAN single point in our DFT code (218 atoms): 523 s on 60 vCPUs (AMD EPYC).", "r²SCAN single point in our DFT code (227 atoms): 264 s on 60 vCPUs (Intel Xeon).", "r²SCAN single point in our DFT code (105 atoms): 176 s on 16 vCPUs (Intel Xeon)."]}